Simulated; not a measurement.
{"formula": "NaFe2(HPO4)(PO4)", "space_group": "P-1", "property": "effective masses", "method": {"name": "r²SCAN+U without spin–orbit coupling or phonons, as the bare bands' conductivity masses, averaged over each edge's carriers at 300 K", "program": "The DFT code and BoltzTraP2 26.3.1"}, "notes": ["A carrier's mass is the harmonic mean over directions.", "The distance to the next band is the least at one k-point, among the states within 0.1 eV of the edge.", "A density-of-states mass is that of one band with both spins which would hold as many carriers.", "The moments are held in their order, which a real crystal may have lost at 300 K. Another order, even of nearly the same energy, can halve or double a heavy mass.", "Values are capped at 50 mₑ. A heavier mass is only rough, and the interpolation's noise can make it far too light.", "These masses can depend strongly on the U, and with the same U two codes differed by a quarter in one of our tests. Real carriers in such a crystal may hop as small polarons, which are left out.", "Coordinates of k are in the reciprocal axes of the conventional cell.", "The remaining notes are on the crystal's structure and ground state.", "In our tests on oxides, the gap in r²SCAN with a U missed measured ones by 0.5 eV on average, and was about as often too wide as too narrow.", "r²SCAN+U can choose the wrong magnetic order, or give one to a crystal that really has none."], "caution": "Some of these results are doubtful; see the notes after them.", "values": {"electron_mass_mₑ": 1.5, "electron_masses_by_direction_mₑ": {"at 9° from the normal to the bc plane": 1.2, "at 20° from [01−1]": 1.6, "at 23° from the normal to the ac plane": 2.2}, "electron_density_of_states_mass_mₑ": 0.75, "effective_density_of_conduction_states_at_300_K_per_cm3": 1.6e+19, "conduction_bottom_at": "Γ", "distance_to_the_next_conduction_band_of_its_spin_eV": 0.21, "distance_to_the_conduction_bottom_of_the_other_spin_eV": 0.13, "hole_mass_mₑ": "over 50", "hole_masses_by_direction_mₑ": {"at 15° from [101]": "over 50", "at 14° from a": "over 50", "at 13° from the normal to the ac plane": "over 50"}, "hole_density_of_states_mass_mₑ": 22, "effective_density_of_valence_states_at_300_K_per_cm3": 2.5e+21, "valence_top_at": "zone-boundary point k = (0, 0.5, −0.5)", "distance_to_the_next_valence_band_of_its_spin_eV": 0.0, "distance_to_the_valence_top_of_the_other_spin_eV": 0.11}, "structure": {"cell": {"a": 5.192, "b": 8.501, "c": 8.866, "alpha": 94.53, "beta": 100.69, "gamma": 105.28}, "sites": [["Na", "2i", 0.0745, 0.313, 0.3133], ["Fe", "2i", 0.1839, 0.8804, 0.0931], ["Fe", "2i", 0.2779, 0.396, 0.7271], ["H", "2i", 0.4256, 0.9383, 0.624], ["P", "2i", 0.3517, 0.7473, 0.4263], ["P", "2i", 0.3781, 0.2571, 0.063], ["O", "2i", 0.1001, 0.6005, 0.365], ["O", "2i", 0.2069, 0.2587, 0.899], ["O", "2i", 0.1895, 0.1185, 0.1289], ["O", "2i", 0.3034, 0.8238, 0.584], ["O", "2i", 0.348, 0.7736, 0.9469], ["O", "2i", 0.38, 0.8792, 0.3171], ["O", "2i", 0.3893, 0.3085, 0.5396], ["O", "2i", 0.4167, 0.4178, 0.166]], "relaxed_in": "r²SCAN+U (U = 2.5 eV on Fe)", "starting_structure": "a calculated one from the Materials Project"}, "ground_state": {"method": "r²SCAN+U", "program": "dft", "energy_above_hull_meV_per_atom": 22, "magnetic_order": "ferrimagnetic"}, "notes_on_the_results": {"notes": ["Holes, whose edge lies at the zone-boundary point k = (0, 0.5, −0.5): 120 mₑ at 15° from [101], 230 at 14° from a and 290 at 13° from the normal to the ac plane, with a harmonic mean of 190. Their density-of-states mass, that of one band with both spins which would hold as many carriers as all their valleys do, is 21.8 mₑ. At the edge's own wavevector, the next band of its spin lies 0.02 eV lower. Among the states within 0.1 eV of the edge, that vertical distance falls to zero. The other spin's edge lies about 0.11 eV lower.", "HSE06 puts the valence top near k = (0.16, −0.47, 0.29), so the holes' masses may differ from these.", "The remaining notes are on the crystal's structure and ground state.", "Its opposed Fe moments are equal, as in an antiferromagnet, and it counts as ferrimagnetic only because no symmetry relates their sites."], "on_the_method": {"known_error": "We have no test on magnets or on bands as narrow as its holes', whose masses depend strongly on the functional and the U, and whose real carriers often hop as small polarons."}}, "run_times": {"this_property": ["r²SCAN+U single point with band energies, 6 runs (28 atoms, 120 k-points, spin-polarised): from 34 s (bands at 1 k-point) to 2.1 min (bands at 320 k-points) on 16 vCPUs (AMD EPYC), summing to 7.1 min.", "BoltzTraP2, band interpolation and Boltzmann transport (28 atoms, 10 bands, 249 irreducible k-points): 8 s on 4 vCPUs (AMD EPYC).", "Together these used 1.9 vCPU-hours."]}}